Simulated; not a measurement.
{"formula": "CaMnTeO6", "space_group": "P-31c", "property": "relaxed structure and formation energy", "method": {"name": "r²SCAN+U (U = 1.7 eV on Mn)", "program": "dft", "known_error": "On oxides and halides with a U in our tests, it missed measured formation enthalpies by 0.03 eV per atom and volumes by 1% on average. Its competing phases and elements may have used one too. Put on one zero, their energies agreed within 0.13 meV per atom in nine of ten, but about one magnetic run in fifty ended in another state."}, "notes": ["A learned potential took the relaxation's first steps, and DFT finished it. No distortion of lower symmetry was looked for, except any that an order of spins or orbitals brings, so the crystal may be unstable against one.", "The values with spin–orbit coupling rest on a further run, with no atom moved and the spins started along c. All the others leave it out.", "The hull is built from a list of measured and predicted phases of these elements, in the same method. Most of those were relaxed by a learned potential and then loosely by DFT, which in a few left the potential's cell as it was.", "The energies of the metals with a U, and of O₂, F₂ and Cl₂, each have a shift that is fitted to measured formation enthalpies.", "The formation energy is relative to fcc Ca, Mn's fitted energy, trigonal Te and O₂'s fitted energy.", "Our list of phases has no other structure of this formula, so none was compared.", "Its gap is called direct or indirect in the zone of the magnetic cell, which is twice as large as the crystal's primitive cell and folds its bands.", "In our tests on oxides, the gap in r²SCAN with a U missed measured ones by 0.5 eV on average, and was about as often too wide as too narrow.", "r²SCAN+U can choose the wrong magnetic order, or give one to a crystal that really has none."], "values": {"formation_energy_eV_per_atom": -2.054, "energy_above_hull_meV_per_atom": 0, "band_gap_eV": 3.02, "gap_is_direct": false, "least_direct_gap_eV": 3.03, "density_g_per_cm3": 4.74, "volume_Å3_per_atom": 12.41, "magnetic_order": "antiferromagnetic", "kind_of_order_is_decided_in_this_method": true, "net_moment_μB_per_formula_unit": 0.0, "formation_energy_with_spin_orbit_eV_per_atom": -2.046, "band_gap_with_spin_orbit_eV": 3.01, "dimensions_of_bonding": 3, "is_polar": false, "nearest_neighbours_Å": {"Mn–O": 1.91, "Te–O": 1.93, "Ca–O": 2.38}, "neighbours": {"Ca": "6 O at 2.38 Å [CaO₆ octahedron, angles 86 to 94°]", "Mn": "6 O at 1.91 Å [MnO₆ octahedron, angles 81 to 95°]", "Te": "6 O at 1.93 Å [TeO₆ octahedron, angles 80 to 95°]", "O": "1 Mn at 1.91 Å, 1 Te at 1.93 Å (Mn–O–Te 99°) and 1 Ca at 2.38 Å"}, "shortest_distances_of_other_pairs_Å": {"Ca–Mn": 3.86}, "lowest_mixture_of_other_formulas": [{"formula": "CaTeO4", "space_group": "Pbcn", "share_of_atoms": 0.667, "formation_energy_eV_per_atom": -2.062, "structure_is_from": "the Materials Project"}, {"formula": "MnO2", "space_group": "P4_2/mnm", "share_of_atoms": 0.333, "formation_energy_eV_per_atom": -1.836, "structure_is_from": "the Materials Project"}], "energy_above_that_mixture_meV_per_atom": -67}, "structure": {"cell": {"a": 5.051, "c": 10.109}, "sites": [["Ca", "2b", 0, 0, 0], ["Mn", "2c", "1/3", "2/3", 0.25], ["Te", "2d", "2/3", "1/3", 0.25], ["O", "12i", 0.0032, 0.3733, 0.145]], "relaxed_in": "r²SCAN+U (U = 1.7 eV on Mn)", "before_relaxation": {"source": "a calculated one from the Alexandria database", "space_group": "P-31c", "cell": {"a": 5.125, "c": 10.234}, "sites": [["Ca", "2b", 0, 0, 0], ["Mn", "2c", "1/3", "2/3", 0.25], ["Te", "2d", "2/3", "1/3", 0.25], ["O", "12i", 0.0022, 0.3731, 0.1444]]}}, "notes_on_the_results": {"notes": ["Through its 6 O, Ca shares corners with 6 Mn and 6 Te. Through its 6 O, Mn shares edges with 3 Te, and corners with 6 Ca. Through its 6 O, Te shares edges with 3 Mn, and corners with 6 Ca.", "The relaxed crystal is itself among the listed phases, one from Alexandria.", "Occupations of the d shells' natural orbitals, out of 1 for each spin, with U = 1.7 eV on Mn: Mn, majority 0.99 × 3, 0.48 × 2 and minority 0.32 × 2, 0.13 × 2, 0.11."]}, "run_times": {"relaxation_and_ground_state": ["The learned potential PET-OMat, first guess at the structure, which DFT may not use (18 atoms): 7 s on 4 vCPUs (Intel Xeon).", "r²SCAN+U single point, 4 runs (spin-polarised): from 9 s (18 atoms, 32 k-points, light settings) to 13 s (36 atoms, 16 k-points, light settings) on 4 vCPUs (AMD EPYC), summing to 47 s.", "r²SCAN+U single point, 5 runs (spin-polarised): from 9 s (36 atoms, 16 k-points, light settings) to 42 s (36 atoms, 128 k-points) on 16 vCPUs (AMD EPYC), summing to 89 s.", "r²SCAN+U relaxation (18 atoms, 48 k-points, spin-polarised, 6 steps): 16 s on 16 vCPUs (AMD EPYC).", "r²SCAN+U single point (18 atoms, 32 k-points, light settings): 7 s on 4 vCPUs (AMD EPYC).", "r²SCAN+U single point with band energies, 3 runs (36 atoms, spin-polarised): from 15 s (16 k-points, bands at 13 k-points) to 78 s (128 k-points, bands at 74 k-points) on 16 vCPUs (AMD EPYC), summing to 2.7 min.", "r²SCAN+U+SOC single point with band energies (36 atoms, 16 k-points, bands at 13 k-points): 4.1 min on 16 vCPUs (AMD EPYC).", "Together these used 2.3 vCPU-hours."]}}